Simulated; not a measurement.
{"formula": "MgFeV(P2O7)2", "space_group": "P1", "property": "Bader charges", "method": {"name": "r²SCAN+U (U = 2.5 eV on Fe and 1 eV on V), with Bader's analysis of the density", "program": "our DFT code", "known_error": "In our tests on over 100 crystals, our DFT code's and VASP's mean charges of an element differed by 0.01 e in the median, and by about 0.3 e at most, in perchlorates, where our DFT code's match a calculation with all the electrons."}, "notes": ["Sites are numbered by element in the order of the structure's list, and are given only where an element's atoms differ by 0.05 e or more.", "A Bader charge is not an oxidation state: in a salt it's usually smaller, and in an alloy it also counts how the atoms share the space.", "Our own script averages the atoms' charges, and gives any maximum of the density on a bond between two like atoms of a non-metal or metalloid to those atoms.", "The remaining notes are on the crystal's structure and ground state.", "In our tests on oxides, the gap in r²SCAN with a U missed measured ones by 0.5 eV on average, and was about as often too wide as too narrow.", "r²SCAN+U can choose the wrong magnetic order, or give one to a crystal that really has none."], "caution": "The crystal's structure or ground state is in some doubt; see the notes after the results.", "structure": {"cell": {"a": 4.916, "b": 6.769, "c": 8.079, "alpha": 93.91, "beta": 92.62, "gamma": 105.58}, "sites": [["Mg", "1a", -0.0154, 0.0006, 0.0021], ["Fe", "1a", 0.7456, 0.4897, 0.167], ["V", "1a", 0.8001, 0.0647, 0.6184], ["P", "1a", 0.1629, 0.2612, 0.3144], ["P", "1a", 0.2011, 0.8564, 0.4038], ["P", "1a", 0.411, 0.3142, 0.8084], ["P", "1a", 0.4507, 0.7447, 0.9122], ["O", "1a", 0.0217, 0.2739, 0.4727], ["O", "1a", 0.0386, 0.8854, 0.5531], ["O", "1a", 0.0689, 0.6561, 0.2994], ["O", "1a", 0.1046, 0.1817, 0.807], ["O", "1a", 0.1708, 0.0246, 0.2708], ["O", "1a", 0.1747, 0.7821, 0.9522], ["O", "1a", 0.3929, 0.5426, 0.7886], ["O", "1a", 0.4648, 0.3964, 0.3187], ["O", "1a", 0.5146, 0.8975, 0.4448], ["O", "1a", 0.5466, 0.3085, 0.9801], ["O", "1a", 0.5737, 0.259, 0.6681], ["O", "1a", 0.6369, 0.7233, 0.0668], ["O", "1a", 0.645, 0.9147, 0.825], ["O", "1a", 0.9812, 0.2751, 0.1564]], "relaxed_in": "r²SCAN+U (U = 2.5 eV on Fe and 1 eV on V)", "starting_structure": "a calculated one from the Alexandria database"}, "values": {"mean_charges_e": {"Mg": 1.79, "Fe": 2.03, "V": 2.09, "P": 3.89, "O": -1.53}, "charges_of_unlike_sites_e": {"O1": -1.51, "O2": -1.49, "O3": -1.49, "O4": -1.55, "O5": -1.62, "O6": -1.59, "O7": -1.6, "O8": -1.46, "O9": -1.5, "O10": -1.51, "O11": -1.49, "O12": -1.53, "O13": -1.57, "O14": -1.55}, "mean_basin_volumes_Å3": {"Mg": 5.1, "Fe": 8.7, "V": 8.0, "P": 2.8, "O": 15.7}}, "ground_state": {"method": "r²SCAN+U", "program": "our DFT code", "energy_above_hull_meV_per_atom": 30, "magnetic_order": "ferrimagnetic", "kind_of_order_is_decided_in_this_method": false}, "notes_on_the_results": {"notes": ["The remaining notes are on the crystal's structure and ground state.", "The magnetic order is undecided, since the lowest states are too close to rank with confidence."]}, "run_times": {"this_property": ["Our DFT code, r²SCAN+U single point with Bader charges (21 atoms, 160 k-points, spin-polarised): 97 s on 16 vCPUs (AMD EPYC)."]}}